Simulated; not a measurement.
{"formula": "Ba2InNbO6", "space_group": "Fm-3m", "property": "point defect", "of": {"defect": "interstitial H"}, "method": {"name": "HSE06 supercell at one k-point, with the atoms held where r²SCAN left them after a search in PBEsol, and corrected for its size", "program": "VASP 6.6.1, with our DFT code for the band gap and the permittivities, and pydefect 0.10.1 for the correction", "known_error": "Hydrogen's levels were 0.09 eV from measured ones on average in eight semiconductors, though in wide gaps it came out deep where a shallow state is also seen."}, "notes": ["Charges from +1 to −1 were calculated, in a supercell of 60 atoms whose images lie 10.2 Å apart. There, at one mean-value k-point, away from Γ, VASP relaxed nine defect structures with PBEsol, and then, with r²SCAN, the best at each charge that the defect held. A relaxation stops, often at its first step in the second functional, once it is predicted to gain under 4 meV more in the first or 8 meV in the second, and that gain is counted. One that runs out of steps may have up to 50 meV left. The size correction (after Kumagai and Oba) uses a static permittivity of 29.", "Only its likeliest places were calculated, so a lower one may have been missed. Only the nearest neighbours are listed, so longer bonds may be left out.", "In such a compound of Nb, HSE06's gap may be too wide as well as too narrow, and the levels' depths err with it.", "The remaining notes are on the crystal's structure and ground state.", "In a wide-gap oxide of Ti, V, Nb, Ta, Mo or W, the gap in r²SCAN is typically 0 to 15% below the measured edge of absorption, by our tests."], "values": {"host_band_gap_eV": 5.12, "stable_charges": [1, -1], "transition_levels": [{"charges": "+1/-1", "above_valence_band_eV": 4.04, "below_conduction_band_eV": 1.08}]}, "structure": {"cell": {"a": 8.307}, "sites": [["Ba", "8c", 0.25, 0.25, 0.25], ["In", "4a", 0, 0, 0], ["Nb", "4b", 0.5, 0.5, 0.5], ["O", "24e", 0.2603, 0, 0]], "relaxed_in": "r²SCAN", "starting_structure": "a calculated one from the Materials Project"}, "ground_state": {"method": "r²SCAN", "program": "our DFT code", "energy_above_hull_meV_per_atom": 0, "magnetic_order": "none"}, "notes_on_the_results": {"notes": ["VASP then ran HSE06 on four of the defect's structures and on the perfect cell, with the atoms held. Those are the states that were stable in r²SCAN or might become so, and the hybrid hasn't tested any other charge. The valence-band top is the perfect cell's highest level, moved by r²SCAN's step from its k-point to the true top, and the gap of 5.1 eV is HSE06's by our DFT code.", "As the Fermi level rises through the gap, the defect's charge goes from +1 to −1. (+1/−1) lies 4.04 eV above the valence-band top and 1.08 eV below the conduction-band bottom. It takes more than one electron at once (negative U), and there the charge 0 lies 0.21 eV higher.", "Counting from the valence-band top, the study from r²SCAN's energies, in the same gap, has (+1/−1) at 3.99 eV.", "At a charge of +1, it has 1 O at 0.96 Å. At a charge of −1, it has 1 Nb at 1.78 Å, 2 O at 2.09 Å and 2 Ba at 2.41 to 2.44 Å."]}, "run_times": {"this_property": ["Our DFT code, r²SCAN single point (10 atoms, 4×4×4 k-mesh): 7 s on 4 vCPUs (AMD EPYC).", "Our DFT code, HSE06 single point (10 atoms, 4×4×4 k-mesh): 28 s on 16 vCPUs (AMD EPYC).", "Our DFT code, r²SCAN single point with band energies (10 atoms, 5×5×5 k-mesh, bands at 4 k-points): 13 s on 4 vCPUs (AMD EPYC).", "Our DFT code, r²SCAN DFPT Γ-point phonons, permittivity and Born charges with their ground state (10 atoms, 4×4×4 k-mesh, further k-points of its own for the field's response): 39 s on 4 vCPUs (AMD EPYC).", "pydefect, finite-size charge corrections, 16 runs: 2 to 4 s each on 4 vCPUs (AMD EPYC), summing to 38 s.", "Its runs, timed or not, include those on the perfect crystal, and the semilocal search for the defect's structures."]}}